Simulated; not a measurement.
{"formula": "Hf3ZrN3", "space_group": "I-43m", "property": "relaxed structure and formation energy", "method": {"name": "r²SCAN", "program": "dft", "known_error": "On compounds other than oxides and halides in our tests, it missed measured formation enthalpies by 0.06 eV per atom and volumes by 1.6% on average. Its competing phases and elements may have used any of our builds. Put on one zero, their energies agreed within 0.13 meV per atom in nine of ten, but about one magnetic run in fifty ended in another state."}, "notes": ["A learned potential took the relaxation's first steps, and DFT finished it. No distortion of lower symmetry was looked for, except any that an order of spins or orbitals brings, so the crystal may be unstable against one.", "The values with spin–orbit coupling rest on a further run, with no atom moved and the spins started along c. All the others leave it out.", "The hull is built from a list of measured and predicted phases of these elements, in the same method. Most of those were relaxed by a learned potential and then loosely by DFT, which in a few left the potential's cell as it was.", "In our tests the cohesive energies of 22 transition metals missed by 0.4 eV per atom on average, and a compound carries its elements' errors in proportion.", "The states at the Fermi level are averaged over about 0.1 eV.", "The formation energy is relative to hcp Hf, ω-Zr (lower in r²SCAN than its usual form) and N₂ molecules.", "Our list of phases has no other structure of this formula, so none was compared."], "caution": "Some of these results are doubtful; see the notes after them.", "values": {"formation_energy_eV_per_atom": -1.645, "energy_above_hull_meV_per_atom": 68, "cohesive_energy_eV_per_atom": 7.24, "band_gap_eV": 0.0, "states_at_fermi_level_per_eV_per_atom": 0.45, "unenhanced_sommerfeld_coefficient_mJ_per_K2_per_mol_of_atoms": 1.06, "density_g_per_cm3": 11.86, "volume_Å3_per_atom": 13.38, "magnetic_order": "ferromagnetic", "kind_of_order_is_decided_in_this_method": false, "net_moment_μB_per_formula_unit": 0.48, "formation_energy_with_spin_orbit_eV_per_atom": -1.642, "band_gap_with_spin_orbit_eV": 0.0, "dimensions_of_bonding": 3, "is_polar": false, "nearest_neighbours_Å": {"Hf–N": 2.19, "Zr–N": 2.29}, "neighbours": {"Hf": "5 N (1 at 2.19 and 4 at 2.27 Å), 9 Hf at 3.16 to 3.26 Å and 3 Zr (1 at 3.17 and 2 at 3.25 Å)", "Zr": "3 N at 2.29 Å, 9 Hf (3 at 3.17 and 6 at 3.25 Å) and 3 Zr at 3.27 Å", "N": "5 Hf (1 at 2.19 and 4 at 2.27 Å) and 1 Zr at 2.29 Å"}, "lowest_mixture_of_other_formulas": [{"formula": "Hf3N2", "space_group": "R-3m", "share_of_atoms": 0.571, "formation_energy_eV_per_atom": -1.608, "structure_is_from": "the Materials Project"}, {"formula": "HfZrN2", "space_group": "P6_3/mmc", "share_of_atoms": 0.343, "formation_energy_eV_per_atom": -1.97, "structure_is_from": "Alexandria"}, {"formula": "Zr2N", "space_group": "P4_2/mnm", "share_of_atoms": 0.086, "formation_energy_eV_per_atom": -1.38, "structure_is_from": "the Materials Project"}], "energy_above_that_mixture_meV_per_atom": 68}, "structure": {"cell": {"a": 9.082}, "sites": [["Hf", "24g", 0.1258, 0.1258, 0.3799], ["Zr", "8c", 0.3729, 0.3729, 0.3729], ["N", "24g", 0.1245, 0.1245, 0.6208]], "relaxed_in": "r²SCAN", "before_relaxation": {"source": "a calculated one from the Alexandria database", "space_group": "I-43m", "cell": {"a": 9.11}, "sites": [["Hf", "24g", 0.1261, 0.1261, 0.38], ["Zr", "8c", 0.3734, 0.3734, 0.3734], ["N", "24g", 0.124, 0.124, 0.6203]]}}, "notes_on_the_results": {"notes": ["Through its 5 N, Hf shares edges with 7 Hf and 1 Zr, and corners with 6 Hf (Hf–N–Hf 92 to 179°) and 3 Zr. Through its 3 N, Zr shares edges with 3 Hf, and corners with 9 Hf.", "The magnetic order is undecided, since a rougher run with opposed spins, which are slight within the atomic spheres, ended near or below parallel spins and wasn't followed up. DFT often gives a metal weak moments that the real one lacks, so this one's may not be real.", "Its states at the Fermi level have no value with spin–orbit coupling, since the ground state and the further runs with it and without it don't all have the same net moment, which may or may not be the coupling's doing."]}, "run_times": {"relaxation_and_ground_state": ["The learned potential PET-MAD, first guess at the structure, which DFT may not use (28 atoms): 13 s on 4 vCPUs (AMD EPYC).", "r²SCAN single point, 9 runs (28 atoms): from 25 s (3×3×3 k-mesh, spin-polarised) to 3.8 min (5×5×5 k-mesh, spin-polarised, light settings) on 4 vCPUs, summing to 13 min.", "r²SCAN single point, 2 runs (spin-polarised): 4 s (56 atoms, 54 k-points, light settings) and 5 s (28 atoms, 7×7×7 k-mesh) on one H100 GPU.", "r²SCAN single point, 2 runs (56 atoms, spin-polarised, light settings): 1.8 min (64 k-points) and 2.1 min (54 k-points) on 16 vCPUs (AMD EPYC).", "r²SCAN relaxation, 2 runs (28 atoms, 5×5×5 k-mesh): 26 s (4 steps) and 36 s (spin-polarised, 5 steps) on 16 vCPUs (AMD EPYC).", "r²SCAN single point with band energies (28 atoms, 7×7×7 k-mesh, bands at 39 k-points, spin-polarised): 69 s on 16 vCPUs (AMD EPYC).", "r²SCAN single point with density of states (28 atoms, 4×4×4 k-mesh, 8×8×8 k-mesh for the density of states, spin-polarised): 4 s on one H100 GPU.", "r²SCAN+SOC single point with density of states (28 atoms, 4×4×4 k-mesh, 8×8×8 k-mesh for the density of states): 18 min on 16 vCPUs (AMD EPYC).", "Together these used 7.4 vCPU-hours and 13 s of an H100."]}}